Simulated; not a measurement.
{"formula": "CrSiF6·4H2O", "space_group": "P2_1/c", "property": "band gap", "method": {"name": "HSE06, without phonons or spin–orbit coupling", "program": "dft", "known_error": "In our tests on 44 magnetic insulators of 3d metals, HSE06 missed the measured gap, mostly an edge of absorption, by 0.7 eV on average, and was usually too wide."}, "notes": ["Excitations within a partly filled d shell can absorb light far below this gap.", "Coordinates of k are in the reciprocal axes of the conventional cell.", "The remaining notes are on the crystal's structure and ground state.", "r²SCAN+U+rVV10 can choose the wrong magnetic order, or give one to a crystal that really has none."], "caution": "The crystal's structure or ground state is in some doubt; see the notes after the results.", "structure": {"cell": {"a": 5.179, "b": 9.613, "c": 7.346, "beta": 105.05}, "sites": [["Cr", "2a", 0, 0, 0], ["H", "4e", 0.2173, 0.15, 0.778], ["H", "4e", 0.2132, 0.241, 0.9524], ["H", "4e", 0.25, 0.7275, 0.4436], ["H", "4e", 0.2542, 0.6273, 0.2773], ["Si", "2d", 0.5, 0, 0.5], ["O", "4e", 0.1156, 0.168, 0.8706], ["O", "4e", 0.2561, 0.6295, 0.4105], ["F", "4e", 0.2509, 0.6038, 0.0361], ["F", "4e", 0.301, 0.056, 0.2958], ["F", "4e", 0.3916, 0.1343, 0.6138]], "relaxed_in": "r²SCAN+U+rVV10 (U = 1 eV on Cr)", "starting_structure": "a calculated one from the Materials Project"}, "values": {"band_gap_eV": 4.57, "gap_type": "direct", "valence_top_at": "Γ", "conduction_bottom_at": "Γ", "least_direct_gap_eV": 4.57, "sizes_of_the_largest_moments_within_atomic_spheres_μB": {"Cr": 3.19}}, "ground_state": {"method": "r²SCAN+U+rVV10", "program": "dft", "energy_above_hull_meV_per_atom": 9, "band_gap_eV": 2.68, "magnetic_order": "ferromagnetic", "kind_of_order_is_decided_in_this_method": false}, "notes_on_the_results": {"notes": ["Both edges belong to the majority spin.", "The valence bands are as high at the zone-boundary point k = (0.5, 0, 0), to within 0.01 eV.", "The remaining notes are on the crystal's structure and ground state.", "The magnetic order is undecided, since the lowest states are too close to rank with confidence."]}, "run_times": {"this_property": ["HSE06 single point with band energies (40 atoms, 24 k-points, bands at 5 k-points, spin-polarised): 67 s on 16 vCPUs (AMD EPYC)."]}}